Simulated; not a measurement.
{"formula": "YNi4As2", "space_group": "P4_2/mnm", "property": "phonon-limited electrical resistivity", "method": {"name": "Harmonic phonons and their coupling to the electrons by linear response in r²SCAN, without spin–orbit coupling, and then the Boltzmann equation, whose result our own script scales to the converged plasma energy", "program": "dft", "known_error": "In our tests it gave 0.35 to 1.6 times the measured resistivities of 37 compounds, and typically 0.85 times."}, "notes": ["The mesh of phonons stands for a supercell 13 Å wide. The electrons' smearing of 0.4 eV, with which the phonons were calculated, can hide a weak charge-density wave. For the sums over the Fermi surface, the phonons and their coupling were interpolated onto a much denser mesh.", "The resistivity that is given without an axis is the inverse of the conductivity's mean over directions, the mean free path is a mean too, and the plasma energy a root mean square.", "In our tests on 20 superconductors, λ in r²SCAN was typically 1.5 times the value inferred from experiment."], "caution": "Some of these results are doubtful; see the notes after them.", "values": {"resistivity_300K_microohm_cm": 41, "resistivity_by_axis_300K_microohm_cm": {"a": 57, "c": 26}, "resistivity_rise_300K_percent_per_K": 0.36, "resistivity_77K_microohm_cm": 6.0, "resistivity_of_8nm_wire_along_best_of_three_axes_300K_microohm_cm": 35, "current_weighted_mean_free_path_300K_nm": 4.6, "drude_lifetime_300K_fs": 15, "electronic_thermal_conductivity_by_wiedemann_franz_300K_W_per_m_K": 18, "plasma_energy_eV": 2.8, "plasma_energy_by_axis_eV": {"a": 2.4, "c": 3.6}, "root_mean_square_fermi_speed_1e6_m_per_s": 0.25, "states_of_both_spins_at_fermi_level_per_eV_per_atom": 0.65, "electron_phonon_coupling_lambda": 0.26, "transport_electron_phonon_coupling": 0.29, "phonon_energy_below_which_half_of_the_transport_coupling_lies_meV": 18, "phonon_energy_below_which_half_of_the_resistivity_at_77K_lies_meV": 16}, "structure": {"cell": {"a": 7.217, "c": 3.729}, "sites": [["Y", "2a", 0, 0, 0], ["Ni", "8i", 0.1539, 0.5872, 0], ["As", "4f", 0.2812, 0.2812, 0]], "relaxed_in": "r²SCAN", "starting_structure": "a calculated one from the Materials Project"}, "ground_state": {"method": "r²SCAN", "program": "dft", "energy_above_hull_meV_per_atom": 9, "magnetic_order": "none"}, "notes_on_the_results": {"notes": ["The density of states is averaged over much less than 0.1 eV, and a mean over that range differs from it.", "In μΩ cm, the resistivity is 1207 times the transport coupling, λ_tr, over the square of the plasma energy in eV, times 0.95 for how fully 300 K excites the phonons, and times 0.96 for the rest: the current favours the states that scatter least, and the bands change within kT of the Fermi level. The rise with temperature and the value at 77 K are by Ziman's formula, which at 77 K lay 10 to 80% above the full Boltzmann equation in our tests.", "The wire is a square one along c, the best of three directions at right angles, whose walls scatter every electron diffusely. Wires in other directions may differ: in our two tests on cubic metals, they gave up to 7% more in NiAl, and about twice as much in ReO₃.", "The mean free path isn't scaled to the converged plasma energy, and its convergence with the mesh for the Fermi surface wasn't checked. With an eighth of the points on the mesh for the Fermi surface, the resistivity comes out within 1%, and the wire's differs by under 1%. The density of states on the mesh for the Fermi surface is 4% above the converged one, so λ is probably about as much too high. The figure that is given for the states at the Fermi level is the converged one, and not the mesh's. The phonons' own mesh wasn't refined. At q = (0.5, 0, 0) and q = (0.5, 0, 0.5) in the reciprocal axes of the cell that is given, where a distortion would double the primitive cell, the phonons are merely interpolated, so an instability there could be missed."]}, "run_times": {"this_property": ["r²SCAN single point, 2 runs (14 atoms): 9 s (48 k-points) and 34 s (448 k-points) on 4 vCPUs (AMD EPYC).", "r²SCAN relaxation (14 atoms, 192 k-points, 2 steps): 8 s on 16 vCPUs (AMD EPYC).", "r²SCAN DFPT electron–phonon coupling with its ground state, Boltzmann resistivity and Eliashberg equations (14 atoms, 216 k-points, 8-point q-mesh, 4,096-point fine k- and q-mesh): 61 min on 60 vCPUs (Intel Xeon).", "Together these used 61 vCPU-hours."]}}